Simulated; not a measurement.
{"formula": "Ni2RuZn", "space_group": "P4/mmm", "property": "orbital make-up of the electronic states", "method": {"name": "r²SCAN, with Löwdin's projections of the states", "program": "our DFT code", "known_error": "In our tests on 61 crystals, our DFT code and VASP agreed within 0.05 eV on a centre and 1 point on a share nine times in ten, but another choice of orbitals often changes a share by 10 to 60% of itself, and typically moves a centre by 0.1 eV, or by 0.3 for an early metal's d and 0.7 for a metal's p."}, "notes": ["Our DFT code projects the states on free atoms' orbitals, made orthogonal by Löwdin's method, and our own script averages over energy, so counts and shares are approximate.", "A shell's centre is the mean energy of the middle 80% of its filled states, over all its element's atoms, and its marks are the means around their 10% and 90% points. Its count includes its share of the bonds, so a formally empty shell has one too.", "In our tests against measurement (in arXiv:1505.05245 and arXiv:2007.11150), r²SCAN put the d states of Zn and Cd 1.6 to 3.2 eV too high.", "Energies are from the Fermi level, and states are counted down to −12 eV, or −17 for Zn 3d. A shell may have gaps between its marks, so its centre is a mean and needn't be a level. Weight in a distant band can pull a mark far out, and the centre too.", "Densities of states are of both spins, and are converged to about 5%, except beside narrow peaks and in dips. Those at the Fermi level are averaged over about 0.1 eV, so beside a steep edge they take in its tail.", "The rest of the states lies in shells that aren't named, such as most elements' outer s, or in no orbital, as between the atoms. Most metals' empty p shells aren't projected on, so their neighbours' counts and shares take in part of that weight."], "caution": "The crystal's structure or ground state is in some doubt; see the notes after the results.", "values": {"filled_shells": {"Ni 3d": {"electrons_per_atom": 8.9, "centre_eV": -2.15, "lower_mark_eV": -4.1, "upper_mark_eV": -0.9}, "Ru 4d": {"electrons_per_atom": 7.3, "centre_eV": -3.31, "lower_mark_eV": -5.5, "upper_mark_eV": -0.6}, "Zn 3d": {"electrons_per_atom": 10.0, "centre_eV": -7.59, "lower_mark_eV": -8.1, "upper_mark_eV": -6.9}}, "states_at_the_fermi_level_per_eV_per_atom": 0.68, "mean_states_per_eV_per_atom_in_ranges_from_the_fermi_level": {"−1.5 to 0 eV": 1.16, "−0.3 to 0 eV": 0.7, "0 to 0.3 eV": 0.91, "0 to 1.5 eV": 0.69}, "shares_at_the_fermi_level_percent": {"Ru 4d": 45, "Ni 3d": 44, "the rest": 10}, "states_at_the_fermi_level_per_eV_per_atom_of_its_element": {"Ni 3d": 0.6, "Ru 4d": 1.24, "Zn 3d": 0.008}}, "structure": {"cell": {"a": 2.586, "c": 7.098}, "sites": [["Ni", "2g", 0, 0, 0.2523], ["Ru", "1c", 0.5, 0.5, 0], ["Zn", "1d", 0.5, 0.5, 0.5]], "relaxed_in": "r²SCAN", "starting_structure": "a calculated one from the Alexandria database"}, "ground_state": {"method": "r²SCAN", "program": "our DFT code", "energy_above_hull_meV_per_atom": 92, "magnetic_order": "antiferromagnetic", "kind_of_order_is_decided_in_this_method": false}, "notes_on_the_results": {"notes": ["Within 1.5 eV of the Fermi level the density of states, per eV and atom and averaged over about 0.1 eV, is highest (2.03) at the lower end of that range. Within 1.5 eV of the Fermi level it is lowest (0.34) at the upper end of that range.", "The remaining notes are on the crystal's structure and ground state.", "The magnetic order is undecided, since the lowest states are too close to rank with confidence. DFT often gives a metal weak moments that the real one lacks, so this one's may not be real.", "The ground state leaves out spin–orbit coupling, which is strong on Ru, and can change or remove the moments, and with them the order and any gap."]}, "run_times": {"this_property": ["Our DFT code, r²SCAN single point with density of states, 3 runs (8 atoms, 3,125-point k-mesh for the density of states, spin-polarised): from 31 s to 51 s (both of those: 588 k-points) on 16 vCPUs (Intel Xeon), summing to 2.2 min."]}}